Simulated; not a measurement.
{"formula": "BaRh4O8", "space_group": "R-3m", "property": "a calculation that gave no result", "of": {"calculation": "magnetocrystalline anisotropy", "settings": {"functional": "r2SCAN", "self-consistent": false}}, "method": {"name": "magnetocrystalline anisotropy, for the crystal as relaxed in r²SCAN", "program": "dft"}, "notes": ["The remaining notes are on the crystal's structure and ground state.", "Without a U, r²SCAN can turn an insulating oxide or halide with moments into a metal.", "r²SCAN can give a metal moments that are too large, or that the real one lacks, and can choose the wrong order."], "caution": "The crystal's structure or ground state is in some doubt; see the notes after the results.", "structure": {"cell": {"a": 6.131, "c": 18.284}, "sites": [["Ba", "3a", 0, 0, 0], ["Rh", "3b", 0, 0, 0.5], ["Rh", "9d", 0.5, 0, 0.5], ["O", "6c", 0, 0, 0.2169], ["O", "18h", 0.1658, 0.8342, 0.5542]], "relaxed_in": "r²SCAN", "starting_structure": "a calculated one from the Alexandria database"}, "ground_state": {"method": "r²SCAN", "program": "dft", "energy_above_hull_meV_per_atom": 61, "magnetic_order": "ferrimagnetic", "kind_of_order_is_decided_in_this_method": false}, "notes_on_the_results": {"notes": ["The anisotropy is not settled, since the spins' response to spin–orbit coupling could not be solved.", "The remaining notes are on the crystal's structure and ground state.", "The magnetic order is undecided, since the lowest states are too close to rank with confidence."]}, "run_times": {"this_calculation": ["r²SCAN single point with force-theorem magnetic anisotropy, stopped by an error (13 atoms, 196 k-points, spin-polarised): 67 s on 16 vCPUs (AMD EPYC)."]}}